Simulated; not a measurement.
{"material": "amorphous Al₀.₅Ti₀.₅O₁.₀₇N₀.₄₆ on GaN", "family": "amorphous insulators on GaN and silicon carbide", "design": {"channel": "GaN", "host": "Ti", "guest": "Al", "share": 0.5, "nitrogen": 0.3}, "what": "one cell of amorphous Al₀.₅Ti₀.₅O₁.₀₇N₀.₄₆", "formula": "Al23Ti23N21O49", "method": "Quenched from the melt with the learned potential PET-MAD, which also gave the vibrations, and relaxed with its cell in r²SCAN (our DFT code). The gap with vibrations is from one snapshot, so its difference from the gap at rest is noisy. A gap is at Γ. It passes over one filled level for every 20 anions, and up to as many empty ones that are spread over fewer than ten atoms. The optical permittivity is from r²SCAN in VASP.", "check_against_measurements": {"summary": "Barriers for holes were compared with 18 photoemission values from three groups, mostly of simple oxides on GaN. A change of insulator within one group's values was 0.63 eV off, against 1.03 eV for predicting no change, but among the metal oxides alone it was hardly better than predicting no change. Barriers for electrons failed the same check (1.6 eV off, no better than no change), and oxynitrides, the interface's own dipole and the other properties are unchecked.", "properties": {"barrier for holes": {"bar": "missed, with an error in a change of 0.63 eV, where 0.5 was allowed and predicting no change gives 1.03", "least_change_taken_as_resolved": "0.65 eV"}}, "failed": {"barrier for electrons": "an error in a change of 1.63 eV, against a bar of 0.50 and 1.60 for predicting no change"}}, "known_limit": "Against 12 measured cases on GaN and SiC, ten of this method's conduction edges were within about 0.8 eV, as often high as low. MgO's was about 3 eV too low, and that of an oxide of Al and Ti 1.5 eV too high. So a change in the barrier for electrons between insulators was no better than predicting none.", "caveats": ["By our own rule, a cell is partly crystallised if its cations' strongest Bragg peak is over half a perfect crystal's. Glassy ones have 0.15 to 0.4 of it, and some lie between.", "The hybrid's gaps of these glasses can miss those of real films by about 2 eV either way. Silica's is 9.9 eV against a measured 8.9 (Afanas'ev and Stesmans, 2000), and MgO's barriers on GaN are 2.3 eV for holes and 0.1 for electrons, against a measured 1.2 and 2.8 (Supardan and colleagues, 2019)."], "quench_ps": 13.8, "partly_crystallised": false, "density_g_cm3": 3.181, "optical_permittivity_zz": 4.367, "gap_ev": {"r2scan": 2.478, "hse06": 3.505, "dielectric_dependent_pbe0": 4.084, "dielectric_dependent_pbe0_with_vibrations": 4.091}, "cations": {"Al": {"anions_around": 4.304, "median_bond_angstrom": 1.82}, "Ti": {"anions_around": 5.043, "median_bond_angstrom": 1.953}}, "largest_force_left_ev_angstrom": 0.028, "structure_from_learned_potential": {"lattice_angstrom": [[11.351, 0.0, 0.0], [0.0, 11.351, 0.0], [0.0, 0.0, 11.351]], "sites_fractional": [["N", 0.2943, 0.1353, 0.8169], ["O", 0.0768, 0.5197, 0.6284], ["O", 0.0893, 0.1217, 0.7245], ["N", 0.5376, 0.8502, 0.99], ["Al", 0.2444, 0.5063, 0.6436], ["Al", 0.5643, 0.8564, 0.1527], ["Al", 0.8524, 0.2488, 0.4394], ["Al", 0.9798, 0.078, 0.212], ["N", 0.0384, 0.2909, 0.9855], ["Ti", 0.7957, 0.7577, 0.7725], ["O", 0.903, 0.1077, 0.0805], ["Ti", 0.4794, 0.5486, 0.2142], ["Ti", 0.6141, 0.4046, 0.3981], ["O", 0.2862, 0.2284, 0.0629], ["Al", 0.8897, 0.4088, 0.7962], ["Ti", 0.1921, 0.007, 0.7946], ["Al", 0.7225, 0.7069, 0.2237], ["O", 0.9353, 0.56, 0.4451], ["O", 0.0692, 0.2155, 0.2322], ["Al", 0.723, 0.8537, 0.9801], ["O", 0.7823, 0.2084, 0.5755], ["Al", 0.6253, 0.1924, 0.5802], ["O", 0.8397, 0.6041, 0.2265], ["Al", 0.9666, 0.4478, 0.5498], ["O", 0.2521, 0.8481, 0.3914], ["O", 0.7215, 0.8922, 0.7447], ["Al", 0.4385, 0.5402, 0.5015], ["Ti", 0.5582, 0.6855, 0.9759], ["O", 0.6729, 0.2413, 0.0741], ["O", 0.1408, 0.4701, 0.1583], ["N", 0.5605, 0.2536, 0.4449], ["O", 0.0038, 0.8216, 0.4585], ["O", 0.7293, 0.0114, 0.9702], ["Al", 0.5671, 0.3294, 0.1424], ["O", 0.4709, 0.9669, 0.769], ["O", 0.8079, 0.3481, 0.9072], ["N", 0.1551, 0.652, 0.9962], ["O", 0.1662, 0.9166, 0.6374], ["O", 0.9795, 0.5218, 0.8596], ["Ti", 0.9434, 0.9911, 0.4353], ["Ti", 0.9158, 0.6894, 0.3687], ["Ti", 0.9308, 0.1468, 0.6784], ["O", 0.3395, 0.9984, 0.0795], ["Ti", 0.2692, 0.4798, 0.3475], ["N", 0.3191, 0.617, 0.2428], ["O", 0.5577, 0.8142, 0.5732], ["O", 0.9887, 0.3049, 0.7385], ["N", 0.2791, 0.8799, 0.8934], ["Ti", 0.8706, 0.2766, 0.0308], ["O", 0.4926, 0.1055, 0.958], ["Ti", 0.1079, 0.2212, 0.3924], ["Al", 0.3718, 0.461, 0.9591], ["Ti", 0.4211, 0.0445, 0.2129], ["O", 0.9503, 0.9264, 0.2734], ["N", 0.7526, 0.7441, 0.3828], ["O", 0.8823, 0.124, 0.348], ["O", 0.4763, 0.6749, 0.4125], ["O", 0.2188, 0.3553, 0.696], ["Ti", 0.0586, 0.6258, 0.7514], ["Al", 0.7965, 0.4556, 0.2443], ["O", 0.8807, 0.3722, 0.1522], ["Ti", 0.1087, 0.8644, 0.2849], ["O", 0.4076, 0.4789, 0.6476], ["Al", 0.4953, 0.3852, 0.7413], ["O", 0.3533, 0.0878, 0.3502], ["O", 0.7857, 0.3744, 0.3819], ["N", 0.6337, 0.4469, 0.2333], ["O", 0.1139, 0.998, 0.1679], ["Ti", 0.1991, 0.925, 0.0434], ["O", 0.7306, 0.6722, 0.6419], ["N", 0.2174, 0.411, 0.9291], ["N", 0.9641, 0.7526, 0.7179], ["Ti", 0.2383, 0.9812, 0.4983], ["Al", 0.3687, 0.7561, 0.3282], ["O", 0.4382, 0.3425, 0.882], ["O", 0.5775, 0.0203, 0.1673], ["Al", 0.4329, 0.1025, 0.6922], ["O", 0.4461, 0.8747, 0.2568], ["N", 0.4151, 0.6126, 0.9261], ["O", 0.4525, 0.4324, 0.0941], ["O", 0.2453, 0.3057, 0.3807], ["Al", 0.7012, 0.519, 0.6477], ["Al", 0.6267, 0.0994, 0.0391], ["Ti", 0.277, 0.7007, 0.8877], ["Al", 0.3758, 0.2074, 0.9368], ["Al", 0.4323, 0.9539, 0.9217], ["Al", 0.589, 0.9222, 0.6749], ["N", 0.9994, 0.3007, 0.4838], ["N", 0.6106, 0.5248, 0.5119], ["N", 0.2685, 0.5485, 0.4846], ["Ti", 0.095, 0.4972, 0.9844], ["Al", 0.1764, 0.6461, 0.1613], ["O", 0.8698, 0.1051, 0.8158], ["N", 0.9284, 0.9993, 0.5953], ["Ti", 0.6366, 0.7043, 0.4954], ["N", 0.2228, 0.6399, 0.7475], ["N", 0.5702, 0.6775, 0.1602], ["O", 0.0854, 0.9987, 0.9285], ["O", 0.6292, 0.4506, 0.7583], ["N", 0.7072, 0.7013, 0.9037], ["Al", 0.0177, 0.8603, 0.6159], ["Ti", 0.9042, 0.0128, 0.9413], ["O", 0.5147, 0.2401, 0.6865], ["O", 0.8788, 0.8589, 0.9309], ["O", 0.7261, 0.8375, 0.1399], ["Ti", 0.1496, 0.301, 0.1011], ["O", 0.3298, 0.0778, 0.5784], ["O", 0.5737, 0.0527, 0.599], ["Ti", 0.4174, 0.2504, 0.3667], ["Ti", 0.1465, 0.2755, 0.8026], ["O", 0.4722, 0.2206, 0.215], ["O", 0.0601, 0.7045, 0.2641], ["O", 0.2126, 0.8087, 0.159], ["O", 0.8448, 0.4575, 0.6526], ["N", 0.1058, 0.0486, 0.423], ["N", 0.4359, 0.4336, 0.3592]]}, "structure_after_r2scan": {"lattice_angstrom": [[11.208, 0.01, 0.012], [0.01, 11.402, -0.045], [0.012, -0.045, 11.437]], "sites_fractional": [["N", 0.2978, 0.1338, 0.8145], ["O", 0.0778, 0.5211, 0.634], ["O", 0.0875, 0.1205, 0.7288], ["N", 0.5392, 0.8471, 0.9913], ["Al", 0.2441, 0.5058, 0.6465], ["Al", 0.5665, 0.8548, 0.1531], ["Al", 0.8547, 0.254, 0.4405], ["Al", 0.9755, 0.0792, 0.2135], ["N", 0.0375, 0.2882, 0.9784], ["Ti", 0.7938, 0.7541, 0.7718], ["O", 0.9012, 0.108, 0.0815], ["Ti", 0.4792, 0.5458, 0.2116], ["Ti", 0.615, 0.4062, 0.3959], ["O", 0.2848, 0.232, 0.0573], ["Al", 0.8863, 0.4093, 0.7933], ["Ti", 0.1939, 0.007, 0.7956], ["Al", 0.7247, 0.7033, 0.2218], ["O", 0.9398, 0.5646, 0.4483], ["O", 0.0696, 0.2143, 0.2303], ["Al", 0.7268, 0.8502, 0.9812], ["O", 0.7841, 0.2127, 0.5747], ["Al", 0.6252, 0.1953, 0.5778], ["O", 0.8427, 0.6017, 0.2262], ["Al", 0.9691, 0.4523, 0.5503], ["O", 0.2495, 0.8475, 0.3892], ["O", 0.7202, 0.8897, 0.7511], ["Al", 0.4383, 0.54, 0.5028], ["Ti", 0.5601, 0.6831, 0.9788], ["O", 0.6716, 0.2388, 0.0709], ["O", 0.1359, 0.4701, 0.1528], ["N", 0.5623, 0.2558, 0.4423], ["O", 0.0, 0.8238, 0.4608], ["O", 0.7295, 0.0067, 0.9719], ["Al", 0.5661, 0.3267, 0.1412], ["O", 0.4727, 0.9662, 0.766], ["O", 0.805, 0.3482, 0.9039], ["N", 0.1536, 0.6515, 0.9936], ["O", 0.1636, 0.9135, 0.6408], ["O", 0.9765, 0.5212, 0.8594], ["Ti", 0.9434, 0.9949, 0.4383], ["Ti", 0.9166, 0.6909, 0.3702], ["Ti", 0.9278, 0.1449, 0.6848], ["O", 0.3368, 0.0048, 0.0908], ["Ti", 0.2686, 0.4819, 0.349], ["N", 0.3161, 0.6174, 0.2441], ["O", 0.5608, 0.8215, 0.5676], ["O", 0.985, 0.3039, 0.7353], ["N", 0.282, 0.8811, 0.8975], ["Ti", 0.8677, 0.2753, 0.0251], ["O", 0.4924, 0.1007, 0.9575], ["Ti", 0.1093, 0.2221, 0.3897], ["Al", 0.372, 0.4592, 0.9583], ["Ti", 0.424, 0.0393, 0.2202], ["O", 0.947, 0.9292, 0.2782], ["N", 0.7508, 0.7408, 0.3804], ["O", 0.8856, 0.1284, 0.3509], ["O", 0.4728, 0.6759, 0.4169], ["O", 0.2181, 0.3553, 0.6978], ["Ti", 0.0594, 0.6267, 0.7566], ["Al", 0.7991, 0.4543, 0.2409], ["O", 0.8812, 0.3707, 0.146], ["Ti", 0.1072, 0.8663, 0.2824], ["O", 0.4078, 0.4798, 0.6483], ["Al", 0.4949, 0.3849, 0.7406], ["O", 0.3567, 0.092, 0.3548], ["O", 0.7883, 0.3772, 0.3785], ["N", 0.6338, 0.4443, 0.2305], ["O", 0.1089, 0.9967, 0.1693], ["Ti", 0.2006, 0.9291, 0.0445], ["O", 0.7266, 0.6735, 0.6423], ["N", 0.2158, 0.4114, 0.9275], ["N", 0.9634, 0.7516, 0.7191], ["Ti", 0.2359, 0.9769, 0.5032], ["Al", 0.3677, 0.7547, 0.3291], ["O", 0.4397, 0.3413, 0.881], ["O", 0.5806, 0.0173, 0.1669], ["Al", 0.4341, 0.1024, 0.692], ["O", 0.4487, 0.8711, 0.2586], ["N", 0.4163, 0.6112, 0.9278], ["O", 0.4498, 0.4302, 0.0937], ["O", 0.2465, 0.3082, 0.3737], ["Al", 0.6997, 0.5209, 0.6459], ["Al", 0.6265, 0.0963, 0.04], ["Ti", 0.2784, 0.7017, 0.8904], ["Al", 0.3779, 0.2059, 0.9348], ["Al", 0.4379, 0.9497, 0.9166], ["Al", 0.593, 0.9245, 0.6726], ["N", 0.0041, 0.3086, 0.4788], ["N", 0.6104, 0.5259, 0.5107], ["N", 0.266, 0.5462, 0.487], ["Ti", 0.0929, 0.497, 0.9838], ["Al", 0.1744, 0.6479, 0.1588], ["O", 0.8684, 0.1069, 0.8225], ["N", 0.9242, 0.999, 0.5975], ["Ti", 0.634, 0.7055, 0.4935], ["N", 0.2259, 0.6421, 0.75], ["N", 0.5711, 0.6736, 0.1596], ["O", 0.0877, 0.0022, 0.9295], ["O", 0.6297, 0.4519, 0.7563], ["N", 0.7102, 0.6974, 0.9052], ["Al", 0.0134, 0.8598, 0.6168], ["Ti", 0.9051, 0.011, 0.9444], ["O", 0.5123, 0.2416, 0.683], ["O", 0.8834, 0.857, 0.9342], ["O", 0.729, 0.8327, 0.1394], ["Ti", 0.1463, 0.3002, 0.0979], ["O", 0.3298, 0.0717, 0.5806], ["O", 0.5791, 0.0554, 0.6005], ["Ti", 0.4175, 0.2509, 0.3635], ["Ti", 0.1437, 0.2757, 0.8033], ["O", 0.4716, 0.2195, 0.2133], ["O", 0.0584, 0.7072, 0.2618], ["O", 0.2113, 0.8096, 0.155], ["O", 0.8449, 0.4604, 0.651], ["N", 0.1074, 0.0515, 0.4271], ["N", 0.4374, 0.4365, 0.3569]]}, "run_times": ["r²SCAN and HSE06 on the channel's crystal in our DFT code (4 atoms): 11 s on 16 vCPUs (Intel Xeon).", "melt, quench and vibrations of the glass with PET-MAD, 6 runs (116 atoms): 3,328 to 3,561 s each on 4 vCPUs (AMD EPYC).", "r²SCAN relaxation of the glass in our DFT code, 6 runs (116 atoms): 139 to 421 s each on 16 vCPUs (AMD EPYC, Intel Xeon).", "levels of the glass in our DFT code, once with HSE06 and twice with dielectric-dependent PBE0, 6 runs (116 atoms): 267 to 682 s each on 16 vCPUs (AMD EPYC, Intel Xeon).", "melt and quench of the insulator on the channel with PET-MAD, 10 runs (302 atoms): 737 to 1,775 s each on 16 vCPUs (AMD EPYC, Intel Xeon).", "r²SCAN relaxation of the stack in our DFT code, 10 runs (392 atoms): 481 to 1,069 s each on 16 vCPUs (Intel Xeon)."]}